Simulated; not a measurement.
{"formula": "La2SnO5", "space_group": "Pnma", "property": "elastic stiffness", "method": {"name": "r²SCAN, from the stresses under strains of about 1% with the atoms relaxed, at 0 K", "program": "dft", "known_error": "In our tests of r²SCAN on semiconductors and insulators without moments, the bulk modulus was typically 6% from the measured one (167 crystals), and the shear modulus 4%, mostly too high (57)."}, "notes": ["The constants are the independent ones, in Voigt's notation, with x along a and y in the plane of a and b.", "The first three moduli are a polycrystal's, as Hill's means of Reuss's and Voigt's bounds, and they give the sound speeds and the Debye temperature. The hydrostatic bulk modulus is a single crystal's, in the limit of zero pressure. The minimum conductivity is Cahill's estimate of what vibrations alone would carry in the same solid fully disordered, at high temperature, and isn't the crystal's.", "An elastically stable crystal can still have unstable vibrations.", "The values leave out spin–orbit coupling.", "The remaining notes are on the crystal's structure and ground state.", "The gap in r²SCAN is typically 20 to 30% too narrow, by our tests."], "values": {"bulk_modulus_GPa": 143, "shear_modulus_GPa": 59.1, "young_modulus_GPa": 156, "poisson_ratio": 0.32, "elastically_stable": true, "elastic_constants_GPa": {"C11": 191, "C12": 105, "C13": 92.1, "C22": 256, "C23": 126, "C33": 212, "C44": 77.3, "C55": 55.4, "C66": 54.6}, "density_g_per_cm3": 6.39, "hydrostatic_bulk_modulus_GPa": 140, "bulk_modulus_bounds_GPa": [140, 145], "shear_modulus_bounds_GPa": [58.3, 59.8], "universal_anisotropy_index": 0.16, "bulk_over_shear_modulus": 2.42, "young_moduli_along_x_y_z_GPa": [137, 164, 139], "linear_compressibilities_along_x_y_z_per_TPa": [3.31, 1.32, 2.49], "longitudinal_sound_speed_km_per_s": 5.88, "transverse_sound_speed_km_per_s": 3.04, "mean_sound_speed_km_per_s": 3.4, "debye_temperature_K": 407, "minimum_lattice_thermal_conductivity_W_per_m_K": 1.1}, "structure": {"cell": {"a": 7.729, "b": 3.896, "c": 16.436}, "sites": [["La", "4c", 0.1204, 0.25, 0.0824], ["La", "4c", 0.1321, 0.25, 0.7445], ["Sn", "4c", 0.1185, 0.25, 0.4286], ["O", "4c", 0.2828, 0.25, 0.3295], ["O", "4c", 0.3448, 0.25, 0.4959], ["O", "4c", 0.3914, 0.25, 0.6719], ["O", "4c", 0.4137, 0.25, 0.9662], ["O", "4c", 0.4122, 0.25, 0.15]], "relaxed_in": "r²SCAN", "starting_structure": "a calculated one from the Alexandria database"}, "ground_state": {"method": "r²SCAN", "program": "dft", "energy_above_hull_meV_per_atom": 54, "magnetic_order": "none"}, "run_times": {"this_property": ["r²SCAN relaxation in a fixed cell for the elastic constants, 6 runs (32 atoms, 36 k-points): from 65 s (6 steps) to 3.9 min (7 steps) on 4 vCPUs, summing to 13 min.", "r²SCAN relaxation in a fixed cell for the elastic constants (32 atoms, 36 k-points, 3 steps): 17 s on 16 vCPUs (AMD EPYC).", "Together these used 58 vCPU-minutes."]}}